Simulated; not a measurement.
{"formula": "Bi2NiTiO6", "space_group": "R3", "property": "surface energy and band edges", "of": {"face": "(1 1 -2 0)", "terminations": ["2 O, with O at 0.87 Å beneath it as cut", "O, with O at 0.24 Å and O at 0.86 Å beneath it as cut"]}, "method": {"name": "r²SCAN+U (U = 2.4 eV on Ni and 1.4 eV on Ti) on a slab, with HSE06 for the band edges that are marked so", "program": "dft", "known_error": "Magnets with a gap are untested, and on ten faces of other crystals ionisation energies were on average 0.8 eV too low in r²SCAN and 0.4 eV off in HSE06, and up to 1.7 and 1.1 too low. No slab in those tests had a U."}, "notes": ["The slab was started in the crystal's magnetic order, and no other was tried at the face.", "The band edges are the crystal's own, and leave out the face's states in the gap, which either side may hold.", "The moments are sizes, for each element's outermost atoms, however deep those lie. Each is within a sphere whose radius is about 0.4 of its atom's shortest bond, so a change in that bond at the face changes the value by that alone.", "The slab's two sides differ, so its energy and stress are their means, and any pair of numbers is in the order of the terminations.", "With a U, the d or f electrons at a face may have several states, and no other was sought.", "The slab is bare and stoichiometric. A learned potential (PET-OMat) chose its cut and starting positions, from which r²SCAN+U relaxed it, with its middle held. A reconstruction may have been missed.", "The remaining notes are on the crystal's structure and ground state.", "In our tests on oxides of divalent Mn or Ni, the gap in r²SCAN with a U was mostly too narrow, by up to 1.8 eV.", "With spin–orbit coupling a gap in r²SCAN+U is usually too narrow, so it needn't be nearer the real one than the gap without.", "r²SCAN+U can choose the wrong magnetic order, or give one to a crystal that really has none."], "values": {"mean_surface_energy_J_per_m2": 1.07, "ionisation_energy_eV": [6.71, 5.95], "electron_affinity_eV": [3.74, 2.97], "ionisation_energy_hse06_eV": [7.24, 6.44], "electron_affinity_hse06_eV": [3.48, 2.69], "filled_surface_states_above_valence_top_eV": 0.58, "empty_surface_states_below_conduction_bottom_eV": 0.2, "mean_tensile_surface_stress_averaged_over_directions_N_per_m": 1.0, "outer_atoms_move_out_from_slab_middle_A": [{"O": -0.26}, {"O": -0.43}], "moment_within_spheres_of_topmost_atoms_μB": [{"Ni": 1.65}, {"Ni": 1.63}], "their_moment_within_spheres_in_the_crystal_μB": [{"Ni": 1.7}, {"Ni": 1.7}]}, "structure": {"cell": {"a": 5.577, "c": 13.894}, "sites": [["Bi", "3a", 0, 0, 0], ["Bi", "3a", 0, 0, 0.4938], ["Ni", "3a", 0, 0, 0.716], ["Ti", "3a", 0, 0, 0.2193], ["O", "9b", 0.1025, 0.3621, 0.7847], ["O", "9b", 0.1065, 0.768, 0.2828]], "relaxed_in": "r²SCAN+U (U = 2.4 eV on Ni and 1.4 eV on Ti)", "starting_structure": "a calculated one from the Alexandria database", "slab": {"atoms": 120, "thickness_A": 16.7, "surface_cell": {"a": 9.66, "b": 9.81, "gamma": 109.2}}}, "ground_state": {"method": "r²SCAN+U", "program": "dft", "energy_above_hull_meV_per_atom": 27, "magnetic_order": "antiferromagnetic"}, "notes_on_the_results": {"notes": ["Relaxing forms new Bi–O bonds of 2.26 Å in place of severed ones.", "The cut breaks 8.9 Bi–O (2.25 to 2.54 Å), 4.5 Ni–O (2.04 to 2.14 Å) and 4.5 Ti–O (1.89 to 2.08 Å) bonds per nm², for the two new faces together.", "The values leave out spin–orbit coupling, which takes the crystal's gap from 2.97 to 2.68 eV, and can move both band edges.", "Another cut of this face gives 0.89 J/m², as the mean of its two sides."]}, "run_times": {"this_property": ["The learned potential PET-OMat, first guess at the structure, which DFT may not use (20 atoms): 9 s on 4 vCPUs (AMD EPYC).", "The learned potential PET-OMat, screening and relaxations of candidate slabs, 7 runs: from 9 s (at most 96 atoms) to 6.1 min (at most 200 atoms, 6 faces) on 16 vCPUs, summing to 16 min.", "r²SCAN+U single point, 22 runs (spin-polarised): from 17 s (20 atoms, 72 k-points) to 8.7 min (160 atoms, 8 k-points, cell with vacuum) on 16 vCPUs, summing to 76 min.", "r²SCAN+U single point, 2 runs (20 atoms, spin-polarised): 64 s (56 k-points) and 94 s (72 k-points) on 4 vCPUs (Intel Xeon).", "r²SCAN+U single point, 4 runs (spin-polarised, cell with vacuum): from 7.5 min (120 atoms, 40 k-points) to 20 min (100 atoms, 60 k-points) on 32 vCPUs (Intel Xeon), summing to 57 min.", "r²SCAN+U relaxation in a fixed cell, 6 runs (spin-polarised, cell with vacuum): from 77 s (80 atoms, 4 k-points, 7 steps) to 11 min (120 atoms, 6 k-points, 9 steps) on 16 vCPUs, summing to 27 min.", "r²SCAN+U single point with band energies, 3 runs (120 atoms, spin-polarised, cell with vacuum): from 5.0 min (9 k-points, bands at 14 k-points) to 21 min (8 k-points, bands at 22 k-points) on 16 vCPUs, summing to 36 min.", "r²SCAN+U single point with band energies (20 atoms, 32 k-points, bands at 1 k-point, spin-polarised): 24 s on 4 vCPUs (Intel Xeon).", "HSE06 single point with band energies (20 atoms, 32 k-points, bands at 1 k-point, spin-polarised): 90 s on 16 vCPUs (AMD EPYC).", "HSE06 single point, 3 runs (80 atoms, spin-polarised, cell with vacuum): from 7.8 min (4 k-points) to 15 min (3 k-points) on 16 vCPUs (Intel Xeon), summing to 31 min.", "Together these used 81 vCPU-hours.", "These runs were for 6 cuts of its faces together."]}}